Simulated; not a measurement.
{"formula": "Hg2CdF6", "space_group": "P4_2/mnm", "property": "Bader charges", "method": {"name": "r²SCAN, with Bader's analysis of the density", "program": "our DFT code", "known_error": "In our tests on over 100 crystals, our DFT code's and VASP's mean charges of an element differed by 0.01 e in the median, and by about 0.3 e at most, in perchlorates, where our DFT code's match a calculation with all the electrons."}, "notes": ["A Bader charge is not an oxidation state: in a salt it's usually smaller, and in an alloy it also counts how the atoms share the space.", "Our own script averages the atoms' charges, and gives any maximum of the density on a bond between two like atoms of a non-metal or metalloid to those atoms.", "The values leave out spin–orbit coupling.", "The remaining notes are on the crystal's structure and ground state.", "The gap of a halide in r²SCAN is typically 25 to 35% too narrow, by our tests.", "With spin–orbit coupling a gap in r²SCAN is usually too narrow, so it needn't be nearer the real one than the gap without."], "values": {"mean_charges_e": {"Hg": 1.36, "Cd": 1.53, "F": -0.71}, "mean_basin_volumes_Å3": {"Hg": 18.8, "Cd": 14.8, "F": 15.5}}, "structure": {"cell": {"a": 5.158, "c": 10.941}, "sites": [["Hg", "4e", 0, 0, 0.3334], ["Cd", "2a", 0, 0, 0], ["F", "4f", 0.3024, 0.3024, 0], ["F", "8j", 0.3097, 0.3097, 0.3385]], "relaxed_in": "r²SCAN", "starting_structure": "a calculated one from the Alexandria database"}, "ground_state": {"method": "r²SCAN", "program": "our DFT code", "energy_above_hull_meV_per_atom": 54, "magnetic_order": "none"}, "run_times": {"this_property": ["Our DFT code, r²SCAN single point with Bader charges (18 atoms, 128 k-points): 25 s on 4 vCPUs (Intel Xeon)."]}}